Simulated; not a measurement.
{"series": "H that takes the H off one passivated site (at H122, a dangling bond on Ga, backed by two As and one O) in a stack of Al₂O₃ on cation-terminated In₀.₅Ga₀.₅As(001), by that H", "what_changes": "that H", "about": "These values are gathered from the members' own records, and the series may have further members that aren't given here. A pair of members is compared in the methods that have both. The methods disagree on it if two put it in opposite orders, each by more than any stated margin, and it's otherwise too close to tell if one is within that margin. Signs are counted likewise. A percentage is null where the mean size is within the margin. Agreement between methods doesn't show that they're right.", "quantities": [{"quantity": "the barrier from the start, in eV", "methods_and_checks": ["Plane-wave PAW DFT, with waves that fade out about a cutoff of 510 eV and end at 561, the one k-point (¼, ¼, ¼) and 0.01 eV of Gaussian smearing. A learned potential proposed each route, and r²SCAN and HSE06 each relaxed its ends and its elastic band, unless a member's note says otherwise. The other hybrids are single points on HSE06's path, and the other functionals on r²SCAN's. Each member has its own lowest route, so the partner atoms can differ, as well as what the series changes. A route has a start and an end. Each is this route's own local minimum, with the reactants or the products side by side, and their lowest form can lie well under it. A site alone was relaxed once from the clean stack's structure, with no search for lower forms. Against 10 measured activation energies of H₂'s reaction with dangling bonds and of the H's loss, with zero-point terms, HSE06 was 0.35 eV off on average (16% of their size). That missed our marks, but beat predicting no change between like cases. The others' mean misses were: HISS 0.36 eV (17%), r²SCAN 0.39 eV (18%). At the Si and Ge of a channel, its barriers counted from H₂ in the gas were on average 0.33 eV too low (21%), and its energies to free an H atom 0.48 eV too high (18%). Some of the measured barriers count from H₂ dissolved in the oxide, which could move that first error by 0.1 eV (6%) either way. Those are all in Si, SiGe, SiC or SiO₂, and no other material's, passivant's or step's energy was checked. For Al₂O₃ on cation-terminated In₀.₅Ga₀.₅As(001), the HSE06 barrier for holes from In₀.₅Ga₀.₅As into amorphous Al₂O₃, as a mean over its interfaces, is 0.50 eV (19%) under one laboratory's measurement. For Al₂O₃ on cation-terminated In₀.₅Ga₀.₅As(001), the HSE06 barrier for electrons from the valence edge of In₀.₅Ga₀.₅As into amorphous Al₂O₃, as a mean over its interfaces, is 0.08 eV (2%) under the median of 2 laboratories' measurements. On Al₂O₃ on cation-terminated In₀.₅Ga₀.₅As(001): The disorder of so small a cell leaves a built-in field of about 0.5 V/nm in the film, in HSE06, which shifts its levels with depth."], "members": [{"member": "H in a bond of the channel, with the charge +1", "note": "The step is Ga–H + H in a bond of the channel → bare Ga + H₂, in a cell of charge +1. In HSE06 and r²SCAN H264 starts on As10 alone, and not midway in a bond.", "HSE06": 0.85, "HISS": 0.98, "r²SCAN": 0.85}, {"member": "H in a bond of the channel, with the charge −1", "note": "The step is Ga–H + H in a bond of the channel → bare Ga + H₂, in a cell of charge −1. In HSE06 and r²SCAN H264 starts on In7 alone, and not midway in a bond. The two paths differ in whether In7–O117 changes, so some of the functionals' spread may come from that.", "HSE06": 0.83, "HISS": 1.12, "r²SCAN": 0.7}, {"member": "a proton on an anion", "note": "The step is Ga–H + H on an anion → bare Ga + H₂, in a cell of charge +1. The two paths differ in whether O165–Al213 changes, so some of the functionals' spread may come from that.", "HSE06": 0.91, "HISS": 1.06, "r²SCAN": 0.79}], "agreement": {"margin": 0.05, "all methods": {"on_each_member's_sign": {"agree": 3, "disagree": 0}, "on_each_pair's_order": {"agree": 0, "disagree": 3}}, "HISS against HSE06": {"on_each_member's_sign": {"agree": 3, "disagree": 0}, "on_each_pair's_order": {"agree": 1, "disagree": 1, "too_close_to_tell": 1}, "mean_difference": 0.19, "mean_absolute_difference_as_percent_of_the_mean_size": 22.0, "mean_absolute_difference_in_changes_between_members_as_percent_of_their_mean_size": 200.0}, "r²SCAN against HSE06": {"on_each_member's_sign": {"agree": 3, "disagree": 0}, "on_each_pair's_order": {"agree": 1, "disagree": 1, "too_close_to_tell": 1}, "mean_difference": -0.0833, "mean_absolute_difference_as_percent_of_the_mean_size": 9.7, "mean_absolute_difference_in_changes_between_members_as_percent_of_their_mean_size": 162.5}}}, {"quantity": "the reverse barrier, in eV", "methods_and_checks": ["Plane-wave PAW DFT, with waves that fade out about a cutoff of 510 eV and end at 561, the one k-point (¼, ¼, ¼) and 0.01 eV of Gaussian smearing. A learned potential proposed each route, and r²SCAN and HSE06 each relaxed its ends and its elastic band, unless a member's note says otherwise. The other hybrids are single points on HSE06's path, and the other functionals on r²SCAN's. Each member has its own lowest route, so the partner atoms can differ, as well as what the series changes. A route has a start and an end. Each is this route's own local minimum, with the reactants or the products side by side, and their lowest form can lie well under it. A site alone was relaxed once from the clean stack's structure, with no search for lower forms. Against 10 measured activation energies of H₂'s reaction with dangling bonds and of the H's loss, with zero-point terms, HSE06 was 0.35 eV off on average (16% of their size). That missed our marks, but beat predicting no change between like cases. The others' mean misses were: HISS 0.36 eV (17%), r²SCAN 0.39 eV (18%). At the Si and Ge of a channel, its barriers counted from H₂ in the gas were on average 0.33 eV too low (21%), and its energies to free an H atom 0.48 eV too high (18%). Some of the measured barriers count from H₂ dissolved in the oxide, which could move that first error by 0.1 eV (6%) either way. Those are all in Si, SiGe, SiC or SiO₂, and no other material's, passivant's or step's energy was checked. For Al₂O₃ on cation-terminated In₀.₅Ga₀.₅As(001), the HSE06 barrier for holes from In₀.₅Ga₀.₅As into amorphous Al₂O₃, as a mean over its interfaces, is 0.50 eV (19%) under one laboratory's measurement. For Al₂O₃ on cation-terminated In₀.₅Ga₀.₅As(001), the HSE06 barrier for electrons from the valence edge of In₀.₅Ga₀.₅As into amorphous Al₂O₃, as a mean over its interfaces, is 0.08 eV (2%) under the median of 2 laboratories' measurements. On Al₂O₃ on cation-terminated In₀.₅Ga₀.₅As(001): The disorder of so small a cell leaves a built-in field of about 0.5 V/nm in the film, in HSE06, which shifts its levels with depth."], "members": [{"member": "H in a bond of the channel, with the charge +1", "note": "The step is Ga–H + H in a bond of the channel → bare Ga + H₂, in a cell of charge +1. In HSE06 and r²SCAN H264 starts on As10 alone, and not midway in a bond.", "HSE06": 0.98, "HISS": 0.98, "r²SCAN": 1.03}, {"member": "H in a bond of the channel, with the charge −1", "note": "The step is Ga–H + H in a bond of the channel → bare Ga + H₂, in a cell of charge −1. In HSE06 and r²SCAN H264 starts on In7 alone, and not midway in a bond. The two paths differ in whether In7–O117 changes, so some of the functionals' spread may come from that.", "HSE06": 0.69, "HISS": 0.73, "r²SCAN": 0.59}, {"member": "a proton on an anion", "note": "The step is Ga–H + H on an anion → bare Ga + H₂, in a cell of charge +1. The two paths differ in whether O165–Al213 changes, so some of the functionals' spread may come from that.", "HSE06": 0.3, "HISS": 0.34, "r²SCAN": 0.28}], "agreement": {"margin": 0.05, "all methods": {"on_each_member's_sign": {"agree": 3, "disagree": 0}, "on_each_pair's_order": {"agree": 3, "disagree": 0}}, "HISS against HSE06": {"on_each_member's_sign": {"agree": 3, "disagree": 0}, "on_each_pair's_order": {"agree": 3, "disagree": 0}, "mean_difference": 0.0267, "mean_absolute_difference_as_percent_of_the_mean_size": 4.1, "mean_absolute_difference_in_changes_between_members_as_percent_of_their_mean_size": 5.9}, "r²SCAN against HSE06": {"on_each_member's_sign": {"agree": 3, "disagree": 0}, "on_each_pair's_order": {"agree": 3, "disagree": 0}, "mean_difference": -0.0233, "mean_absolute_difference_as_percent_of_the_mean_size": 8.6, "mean_absolute_difference_in_changes_between_members_as_percent_of_their_mean_size": 22.1}}}, {"quantity": "the reaction energy, in eV", "methods_and_checks": ["Plane-wave PAW DFT, with waves that fade out about a cutoff of 510 eV and end at 561, the one k-point (¼, ¼, ¼) and 0.01 eV of Gaussian smearing. A learned potential proposed each route, and r²SCAN and HSE06 each relaxed its ends and its elastic band, unless a member's note says otherwise. The other hybrids are single points on HSE06's path, and the other functionals on r²SCAN's. Each member has its own lowest route, so the partner atoms can differ, as well as what the series changes. A route has a start and an end. Each is this route's own local minimum, with the reactants or the products side by side, and their lowest form can lie well under it. A site alone was relaxed once from the clean stack's structure, with no search for lower forms. Against 10 measured activation energies of H₂'s reaction with dangling bonds and of the H's loss, with zero-point terms, HSE06 was 0.35 eV off on average (16% of their size). That missed our marks, but beat predicting no change between like cases. The others' mean misses were: HISS 0.36 eV (17%), r²SCAN 0.39 eV (18%). At the Si and Ge of a channel, its barriers counted from H₂ in the gas were on average 0.33 eV too low (21%), and its energies to free an H atom 0.48 eV too high (18%). Some of the measured barriers count from H₂ dissolved in the oxide, which could move that first error by 0.1 eV (6%) either way. Those are all in Si, SiGe, SiC or SiO₂, and no other material's, passivant's or step's energy was checked. For Al₂O₃ on cation-terminated In₀.₅Ga₀.₅As(001), the HSE06 barrier for holes from In₀.₅Ga₀.₅As into amorphous Al₂O₃, as a mean over its interfaces, is 0.50 eV (19%) under one laboratory's measurement. For Al₂O₃ on cation-terminated In₀.₅Ga₀.₅As(001), the HSE06 barrier for electrons from the valence edge of In₀.₅Ga₀.₅As into amorphous Al₂O₃, as a mean over its interfaces, is 0.08 eV (2%) under the median of 2 laboratories' measurements. On Al₂O₃ on cation-terminated In₀.₅Ga₀.₅As(001): The disorder of so small a cell leaves a built-in field of about 0.5 V/nm in the film, in HSE06, which shifts its levels with depth."], "members": [{"member": "H in a bond of the channel, with the charge +1", "note": "The step is Ga–H + H in a bond of the channel → bare Ga + H₂, in a cell of charge +1. In HSE06 and r²SCAN H264 starts on As10 alone, and not midway in a bond.", "HSE06": -0.13, "HISS": 0.0, "r²SCAN": -0.18}, {"member": "H in a bond of the channel, with the charge −1", "note": "The step is Ga–H + H in a bond of the channel → bare Ga + H₂, in a cell of charge −1. In HSE06 and r²SCAN H264 starts on In7 alone, and not midway in a bond. The two paths differ in whether In7–O117 changes, so some of the functionals' spread may come from that.", "HSE06": 0.14, "HISS": 0.39, "r²SCAN": 0.1}, {"member": "a proton on an anion", "note": "The step is Ga–H + H on an anion → bare Ga + H₂, in a cell of charge +1. The two paths differ in whether O165–Al213 changes, so some of the functionals' spread may come from that.", "HSE06": 0.61, "HISS": 0.72, "r²SCAN": 0.51}], "agreement": {"margin": 0.05, "all methods": {"on_each_member's_sign": {"agree": 2, "disagree": 0, "too_close_to_tell": 1}, "on_each_pair's_order": {"agree": 3, "disagree": 0}}, "HISS against HSE06": {"on_each_member's_sign": {"agree": 2, "disagree": 0, "too_close_to_tell": 1}, "on_each_pair's_order": {"agree": 3, "disagree": 0}, "mean_difference": 0.163, "mean_absolute_difference_as_percent_of_the_mean_size": 55.7, "mean_absolute_difference_in_changes_between_members_as_percent_of_their_mean_size": 18.9}, "r²SCAN against HSE06": {"on_each_member's_sign": {"agree": 3, "disagree": 0}, "on_each_pair's_order": {"agree": 3, "disagree": 0}, "mean_difference": -0.0633, "mean_absolute_difference_as_percent_of_the_mean_size": 21.6, "mean_absolute_difference_in_changes_between_members_as_percent_of_their_mean_size": 8.1}}}]}